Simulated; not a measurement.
{"formula": "FrBi4F13", "space_group": "I-4", "property": "Bader charges", "method": {"name": "r²SCAN, with Bader's analysis of the density", "program": "our DFT code", "known_error": "In our tests on over 100 crystals, our DFT code's and VASP's mean charges of an element differed by 0.01 e in the median, and by about 0.3 e at most, in perchlorates, where our DFT code's match a calculation with all the electrons."}, "notes": ["A Bader charge is not an oxidation state: in a salt it's usually smaller, and in an alloy it also counts how the atoms share the space.", "Our own script averages the atoms' charges, and gives any maximum of the density on a bond between two like atoms of a non-metal or metalloid to those atoms.", "The values leave out spin–orbit coupling.", "The remaining notes are on the crystal's structure and ground state.", "Nearly all the compounds of Fr from which the hull is built are copies of like elements' compounds, so a missing competing phase is likelier than usual.", "Without spin–orbit coupling, the gap in r²SCAN of a compound of Pb, Bi or Po can be far wider than the real one, as it is in PbTe and Bi₂Te₃.", "With spin–orbit coupling a gap in r²SCAN is usually too narrow, so it needn't be nearer the real one than the gap without."], "values": {"mean_charges_e": {"Fr": 0.96, "Bi": 2.26, "F": -0.77}, "mean_basin_volumes_Å3": {"Fr": 36.0, "Bi": 17.4, "F": 14.2}}, "structure": {"cell": {"a": 9.354, "c": 6.636}, "sites": [["Fr", "2a", 0, 0, 0], ["Bi", "8g", 0.0393, 0.3062, 0.4996], ["F", "2c", 0, 0.5, 0.25], ["F", "8g", 0.0575, 0.3604, 0.893], ["F", "8g", 0.0961, 0.8527, 0.6409], ["F", "8g", 0.1171, 0.749, 0.276]], "relaxed_in": "r²SCAN", "starting_structure": "a guess, made by putting other elements into another crystal's structure, with its cell estimated from like compounds, by learned potentials and a fit to DFT's volumes"}, "ground_state": {"method": "r²SCAN", "program": "our DFT code", "energy_above_hull_meV_per_atom": 15, "magnetic_order": "none"}, "run_times": {"this_property": ["Our DFT code, r²SCAN single point with Bader charges (18 atoms, 160 k-points): 89 s on 4 vCPUs (Intel Xeon)."]}}